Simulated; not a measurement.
{"formula": "Cs2SiOS2", "space_group": "P-1", "property": "effective masses", "method": {"name": "r²SCAN+rVV10 without spin–orbit coupling or phonons, as the bare bands' conductivity masses, averaged over each edge's carriers at 300 K", "program": "The DFT code and BoltzTraP2 26.3.1", "known_error": "We have no test on bands as narrow as its holes', whose masses depend strongly on the functional, and whose real carriers often hop as small polarons, while in our tests the electrons' masses of 12 semiconductors were 8% off HSE06's."}, "notes": ["A carrier's mass is the harmonic mean over directions.", "The distance to the next band is the least at one k-point, among the states within 0.1 eV of the edge.", "Coordinates of k are in the reciprocal axes of the conventional cell.", "The remaining notes are on the crystal's structure and ground state.", "The gap in r²SCAN+rVV10 is typically 20 to 30% too narrow, by our tests."], "caution": "Some of these results are doubtful; see the notes after them.", "structure": {"cell": {"a": 7.195, "b": 7.504, "c": 9.127, "alpha": 78.89, "beta": 50.29, "gamma": 71.17}, "sites": [["Cs", "2i", 0.1393, 0.1158, 0.1969], ["Cs", "2i", 0.2093, 0.2845, 0.6777], ["Si", "2i", 0.4817, 0.4614, 0.1449], ["O", "2i", 0.3099, 0.4621, 1.0761], ["S", "2i", 0.2979, 0.6627, 0.3547], ["S", "2i", 0.3654, 0.8112, 0.8142]], "relaxed_in": "r²SCAN+rVV10", "starting_structure": "a calculated one from the Open Quantum Materials Database"}, "values": {"electron_mass_mₑ": 0.45, "electron_masses_by_direction_mₑ": {"at 13° from [1−1−1]": 0.38, "at 11° from a": 0.48, "at 19° from [11−1]": 0.51}, "electron_density_of_states_mass_mₑ": 0.44, "effective_density_of_conduction_states_at_300_K_per_cm3": 7.3e+18, "conduction_bottom_at": "Γ", "distance_to_the_next_conduction_band_eV": 0.76, "hole_mass_mₑ": 9.3, "hole_masses_by_direction_mₑ": {"at 23° from the normal to the bc plane": 5.5, "at 10° from [011]": 9.2, "at 22° from [11−1]": 30}, "hole_density_of_states_mass_mₑ": 11, "effective_density_of_valence_states_at_300_K_per_cm3": 9.3e+20, "valence_top_at": "near k = (−0.05, 0.47, 0.29)", "distance_to_the_next_valence_band_eV": 0.0}, "ground_state": {"method": "r²SCAN+rVV10", "program": "dft", "energy_above_hull_meV_per_atom": 33, "magnetic_order": "none"}, "notes_on_the_results": {"notes": ["A check of the slopes at some points suggests that the interpolation makes the holes about 9% too heavy.", "The remaining notes are on the crystal's structure and ground state.", "The crystal's relaxation moved far from the starting structure."]}, "run_times": {"this_property": ["r²SCAN+rVV10 single point with band energies, 5 runs (12 atoms, 36 k-points): from 16 s (bands at 287 k-points) to 26 s (bands at 320 k-points) on 16 vCPUs (Intel Xeon), summing to 1.7 min.", "r²SCAN+rVV10 single point with band energies (12 atoms, 36 k-points, bands at 1 k-point): 19 s on 4 vCPUs (Intel Xeon).", "BoltzTraP2, band interpolation and Boltzmann transport (12 atoms, 6 bands, 600 irreducible k-points): 8 s on 4 vCPUs (AMD EPYC).", "Together these used 30 vCPU-minutes."]}}